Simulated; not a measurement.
{"formula": "SrCu4Zn9", "space_group": "I4/mcm", "property": "electric field gradients and quadrupole couplings", "method": {"name": "r²SCAN", "program": "dft", "known_error": "In our tests on 74 crystals, 83 quadrupole couplings of various elements lay typically 10% from the measured ones, and within 25% four times in five, though small ones can be far off."}, "notes": ["The gradients are for atoms at rest. Vzz is the tensor's principal value of largest size. A coupling is the size of eQVzz/h, for the isotope's tabulated quadrupole moment Q (Stone, IAEA, INDC(NDS)-0833, 2021). A site's number counts its element's sites in the structure's order."], "caution": "Some of these results are doubtful; see the notes after them.", "structure": {"cell": {"a": 8.449, "c": 11.818}, "sites": [["Sr", "4a", 0, 0, 0.25], ["Cu", "16l", 0.1762, 0.6762, 0.1118], ["Zn", "4d", 0, 0.5, 0], ["Zn", "16k", 0.0647, 0.2012, 0], ["Zn", "16l", 0.1248, 0.6248, 0.3153]], "relaxed_in": "r²SCAN", "starting_structure": "a guess, made by putting other elements into another crystal's structure, and relaxing or resizing it with learned potentials"}, "values": {"sites": {"Sr": {"Vzz_1e21_V_per_m2": 0.34, "asymmetry": 0.0, "isotope": "87Sr", "quadrupole_coupling_size_MHz": 2.54, "highest_NQR_line_MHz": 0.424}, "Cu": {"Vzz_1e21_V_per_m2": -0.94, "asymmetry": 0.71, "Vzz_axis": "at 19° to its shortest bond (to Zn)", "isotope": "63Cu", "quadrupole_coupling_size_MHz": 5.0, "highest_NQR_line_MHz": 2.7}, "Zn1": {"Vzz_1e21_V_per_m2": -3.45, "asymmetry": 0.17, "isotope": "67Zn", "quadrupole_coupling_size_MHz": 10.2, "highest_NQR_line_MHz": 3.04}, "Zn2": {"Vzz_1e21_V_per_m2": -3.95, "asymmetry": 0.04, "isotope": "67Zn", "quadrupole_coupling_size_MHz": 11.7, "highest_NQR_line_MHz": 3.5}, "Zn3": {"Vzz_1e21_V_per_m2": -2.42, "asymmetry": 0.01, "isotope": "67Zn", "quadrupole_coupling_size_MHz": 7.15, "highest_NQR_line_MHz": 2.14}}}, "ground_state": {"method": "r²SCAN", "program": "dft", "energy_above_hull_meV_per_atom": 0, "magnetic_order": "none"}, "notes_on_the_results": {"notes": ["At Cu, a coarser mesh of k-points changes the gradient by 18%.", "By Löwdin's projections, Cu's d orbitals hold 9.81 electrons, and dxy + dx²−y² − (dxz + dyz)/2 − dz² is +0.01, with z along the axis of Vzz. These counts move charge from anions to cations, so they compare only between sites with like neighbours, and to about 0.03 electron. A positive imbalance makes Vzz more positive, but uneven p orbitals, which aren't counted, often outweigh it.", "At Sr, Zn1, Zn2 and Zn3, a coarser mesh of k-points may change the gradient by up to a quarter, or by 0.04 × 10²¹ V/m² where it is small."]}, "run_times": {"this_property": ["r²SCAN single point with electric field gradients, 2 runs (28 atoms): 36 s (6×6×6 k-mesh) and 37 s (5×5×5 k-mesh) on 16 vCPUs (Intel Xeon).", "r²SCAN single point (28 atoms, 6×6×6 k-mesh): 70 s on 16 vCPUs (Intel Xeon).", "Together these used 38 vCPU-minutes."]}}